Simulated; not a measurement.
{"material": "amorphous Be₁O₀.₆₁N₀.₂₆ on InSb", "family": "amorphous insulators on silicon, germanium and other cubic channels", "design": {"channel": "InSb", "host": "Be", "guest": null, "share": 0.3, "nitrogen": 0.3}, "what": "one periodic stack of amorphous Be₁O₀.₆₁N₀.₂₆ and InSb(001), with two interfaces", "formula": "Be126In48N36O84Sb40", "method": "A stack is periodic, with two abrupt interfaces on InSb(001), and has no native oxide, interlayer, hydrogen or fixed charge. Both of the channel's faces end in In. The insulator has just enough extra anions to take the electrons of the faces' cut bonds. The insulator was melted and quenched between the faces by the learned potential PET-MAD, with every mass set to 25 u, under restraints that keep the channel whole, its back bonds free of anions, the anions apart and the film unpolarised. Then r²SCAN relaxed it for up to about eight steps at one k-point, with the channel's inner planes held, and lined up the two sides by the potentials at their atoms. The insulator's edges are medians over 6 cells of the glass alone, which PET-MAD quenched and r²SCAN relaxed. They are from PBE0 with 1/ε∞ of exact exchange, in one snapshot of PET-MAD's zero-point and 300 K vibrations. The channel's edges are HSE06's at r²SCAN's lattice, with the valence edge raised as spin–orbit coupling raises r²SCAN's. The code is our DFT code, but for the channel's lattice and spin–orbit shift and the glass's ε∞, which are VASP's.", "check_against_measurements": {"summary": "This method failed its check, against internal photoemission from one group on 12 channels and photoemission from seven groups on silicon. Between channels, a change in the insulator's conduction edge over the channel's valence edge was 0.68 eV off (root mean square), where 0.5 was allowed and predicting no change gives 0.70. A change of insulator was 0.69 eV off for electrons, against 0.64, and 0.87 for holes, against 0.92. Without silica, both were about twice as far off as predicting no change. Against internal photoemission, the conduction edges of insulators other than silica lay 0.5 eV too low on silicon, on average, and 0.5 eV too high on germanium. Barriers for holes were 0.7 eV too high on average, and Al₂O₃'s and HfO₂'s on silicon 0.9 to 2.3 eV too high. Nine of the alloy channels weren't compared, SiGe among them. The channel's gap, which the barrier for electrons subtracts, is unchecked, as are the density, the permittivity and the bonds.", "properties": {}}, "caveats": ["The potential feels no long-range field, and it sets where the ions near the interface end up, and so the interface's dipole. Melting eight pairs again in r²SCAN moved their mean barriers by up to 0.7 eV, and the standard errors leave that out.", "A stack has a gap if r²SCAN gives it over 0.3 eV at its one k-point. The others are averaged in, and the mean is unsound if they are the majority.", "By our own rule, a cell is partly crystallised if its cations' strongest Bragg peak is over half a perfect crystal's. Glassy ones have 0.15 to 0.4 of it, and some lie between.", "The hybrid's gaps of these glasses can miss those of real films by about 2 eV either way. Silica's is 9.9 eV against a measured 8.9 (Afanas'ev and Stesmans, 2000)."], "caution": "Some of these results are doubtful; see the notes after them.", "this_stack": {"electron_barrier_ev": 4.223, "hole_barrier_ev": 2.346, "r2scan_gap_at_one_k_point_ev": 1.105}, "mean_of_all_stacks": {"electron_barrier_ev": 4.282, "hole_barrier_ev": 2.287, "percent_with_a_gap": 90.0}, "partly_crystallised": false, "strongest_bragg_peak_of_the_cations": 0.114, "mean_atom_of_the_channel_faces": {"bonds_to_insulator_anions": 2.0, "bonds_to_insulator_cations": 0.312, "bonds_along_the_face": 0.125, "share_with_under_four_bonds": 0.062}, "largest_force_left_ev_angstrom": 0.147, "quench_ps": 15.3, "structure_from_learned_potential": {"lattice_angstrom": [[13.113, 0.0, 0.0], [0.0, 13.113, 0.0], [0.0, 0.0, 30.971]], "sites_fractional": [["In", 0.9937, 0.9531, 0.5393], ["In", 0.2347, 0.2474, 0.501], ["In", 0.0303, 0.5331, 0.5292], ["In", 0.2561, 0.7305, 0.5145], ["In", 0.5219, 0.018, 0.5291], ["In", 0.7625, 0.2392, 0.5228], ["In", 0.5616, 0.4826, 0.5522], ["In", 0.7677, 0.8005, 0.519], ["Sb", 0.1136, 0.396, 0.4666], ["Sb", 0.3872, 0.1204, 0.4714], ["Sb", 0.1269, 0.8737, 0.4749], ["Sb", 0.4027, 0.6023, 0.4805], ["Sb", 0.6347, 0.3768, 0.4785], ["Sb", 0.8946, 0.1079, 0.4784], ["Sb", 0.6179, 0.8879, 0.4688], ["Sb", 0.8764, 0.6346, 0.4787], ["In", 0.9957, 0.2467, 0.4223], ["In", 0.2504, 0.9997, 0.4222], ["In", 0.0004, 0.7513, 0.4227], ["In", 0.2631, 0.5113, 0.4224], ["In", 0.5062, 0.2567, 0.4225], ["In", 0.7585, 0.0085, 0.4217], ["In", 0.4914, 0.7415, 0.423], ["In", 0.7556, 0.5062, 0.4243], ["Sb", 0.125, 0.125, 0.3705], ["Sb", 0.375, 0.375, 0.3705], ["Sb", 0.125, 0.625, 0.3705], ["Sb", 0.375, 0.875, 0.3705], ["Sb", 0.625, 0.125, 0.3705], ["Sb", 0.875, 0.375, 0.3705], ["Sb", 0.625, 0.625, 0.3705], ["Sb", 0.875, 0.875, 0.3705], ["In", 0.0, 0.0, 0.3175], ["In", 0.25, 0.25, 0.3175], ["In", 0.0, 0.5, 0.3175], ["In", 0.25, 0.75, 0.3175], ["In", 0.5, 0.0, 0.3175], ["In", 0.75, 0.25, 0.3175], ["In", 0.5, 0.5, 0.3175], ["In", 0.75, 0.75, 0.3175], ["Sb", 0.125, 0.375, 0.2646], ["Sb", 0.375, 0.125, 0.2646], ["Sb", 0.125, 0.875, 0.2646], ["Sb", 0.375, 0.625, 0.2646], ["Sb", 0.625, 0.375, 0.2646], ["Sb", 0.875, 0.125, 0.2646], ["Sb", 0.625, 0.875, 0.2646], ["Sb", 0.875, 0.625, 0.2646], ["In", 0.0, 0.25, 0.2117], ["In", 0.25, 0.0, 0.2117], ["In", 0.0, 0.75, 0.2117], ["In", 0.25, 0.5, 0.2117], ["In", 0.5, 0.25, 0.2117], ["In", 0.75, 0.0, 0.2117], ["In", 0.5, 0.75, 0.2117], ["In", 0.75, 0.5, 0.2117], ["Sb", 0.125, 0.125, 0.1588], ["Sb", 0.375, 0.375, 0.1588], ["Sb", 0.125, 0.625, 0.1588], ["Sb", 0.375, 0.875, 0.1588], ["Sb", 0.625, 0.125, 0.1588], ["Sb", 0.875, 0.375, 0.1588], ["Sb", 0.625, 0.625, 0.1588], ["Sb", 0.875, 0.875, 0.1588], ["In", 0.985, 0.0144, 0.106], ["In", 0.2481, 0.2522, 0.1072], ["In", 0.9928, 0.5012, 0.1069], ["In", 0.2441, 0.7602, 0.1078], ["In", 0.4911, 0.0039, 0.1049], ["In", 0.7459, 0.2592, 0.1043], ["In", 0.5016, 0.4974, 0.1068], ["In", 0.7466, 0.7561, 0.1069], ["Sb", 0.1042, 0.3598, 0.0567], ["Sb", 0.3606, 0.1305, 0.0481], ["Sb", 0.1133, 0.8857, 0.0546], ["Sb", 0.3694, 0.6283, 0.0604], ["Sb", 0.6283, 0.3906, 0.0489], ["Sb", 0.8662, 0.1377, 0.0476], ["Sb", 0.6174, 0.8755, 0.0549], ["Sb", 0.8661, 0.6271, 0.0537], ["In", 0.9846, 0.2635, 0.9883], ["In", 0.1772, 0.0551, 0.0064], ["In", 0.014, 0.7346, 0.0062], ["In", 0.2141, 0.5177, 0.0221], ["In", 0.5068, 0.2525, 0.0008], ["In", 0.7143, 0.0234, 0.0018], ["In", 0.5164, 0.7167, 0.0077], ["In", 0.7112, 0.5585, 0.9949], ["Be", 0.8875, 0.2955, 0.904], ["Be", 0.8859, 0.423, 0.7566], ["Be", 0.8366, 0.0905, 0.6958], ["O", 0.9566, 0.5942, 0.9126], ["Be", 0.3754, 0.4014, 0.7576], ["Be", 0.4429, 0.605, 0.8672], ["O", 0.9675, 0.807, 0.6368], ["O", 0.6115, 0.0605, 0.8941], ["Be", 0.9124, 0.554, 0.6153], ["Be", 0.3952, 0.3326, 0.5791], ["Be", 0.5175, 0.0965, 0.8633], ["Be", 0.804, 0.8846, 0.749], ["O", 0.1453, 0.944, 0.8992], ["N", 0.1701, 0.6264, 0.6947], ["Be", 0.4203, 0.7888, 0.8684], ["O", 0.2238, 0.1704, 0.7571], ["Be", 0.1637, 0.1435, 0.7138], ["Be", 0.0985, 0.0056, 0.7977], ["O", 0.1465, 0.3533, 0.64], ["Be", 0.57, 0.9535, 0.6208], ["O", 0.14, 0.4203, 0.7262], ["Be", 0.5208, 0.3131, 0.9111], ["Be", 0.9418, 0.9458, 0.7918], ["O", 0.2356, 0.4921, 0.9575], ["N", 0.8231, 0.2874, 0.5839], ["N", 0.6606, 0.1767, 0.6307], ["N", 0.5069, 0.5354, 0.8202], ["O", 0.7024, 0.3204, 0.6949], ["Be", 0.3141, 0.1761, 0.6438], ["Be", 0.67, 0.0934, 0.744], ["N", 0.4367, 0.4463, 0.5921], ["Be", 0.1844, 0.7482, 0.6726], ["O", 0.6049, 0.1312, 0.9787], ["O", 0.4078, 0.0687, 0.8743], ["Be", 0.2462, 0.7075, 0.8744], ["N", 0.2812, 0.4209, 0.8789], ["O", 0.7749, 0.8347, 0.6608], ["Be", 0.7585, 0.915, 0.8265], ["O", 0.0889, 0.2217, 0.6953], ["Be", 0.2342, 0.4028, 0.9248], ["Be", 0.8871, 0.1888, 0.5986], ["Be", 0.8898, 0.6976, 0.9255], ["O", 0.1688, 0.6566, 0.7834], ["O", 0.7945, 0.5091, 0.9425], ["O", 0.689, 0.7651, 0.5845], ["Be", 0.7604, 0.4288, 0.6822], ["Be", 0.1662, 0.2063, 0.9271], ["N", 0.477, 0.9477, 0.5872], ["Be", 0.4826, 0.0874, 0.6762], ["Be", 0.1338, 0.0787, 0.5853], ["Be", 0.6103, 0.415, 0.7044], ["Be", 0.2733, 0.0607, 0.7669], ["N", 0.9866, 0.442, 0.7916], ["O", 0.6527, 0.8258, 0.9028], ["O", 0.1782, 0.0337, 0.694], ["N", 0.5974, 0.6354, 0.9592], ["N", 0.8457, 0.484, 0.7161], ["N", 0.3305, 0.7951, 0.7773], ["O", 0.6403, 0.3806, 0.6103], ["Be", 0.8819, 0.3919, 0.5951], ["Be", 0.0971, 0.4018, 0.7718], ["Be", 0.5848, 0.8304, 0.8533], ["N", 0.1998, 0.1464, 0.6238], ["Be", 0.4086, 0.549, 0.6168], ["O", 0.7015, 0.1936, 0.7645], ["Be", 0.9051, 0.7307, 0.7362], ["Be", 0.2632, 0.3651, 0.6578], ["O", 0.9578, 0.3022, 0.8519], ["Be", 0.5917, 0.6953, 0.5947], ["Be", 0.6976, 0.9407, 0.9092], ["O", 0.9564, 0.9686, 0.9127], ["Be", 0.7169, 0.7622, 0.6986], ["Be", 0.2068, 0.0284, 0.645], ["O", 0.3284, 0.2357, 0.8279], ["N", 0.474, 0.8763, 0.8389], ["Be", 0.8461, 0.0361, 0.9062], ["N", 0.0629, 0.984, 0.6022], ["Be", 0.5169, 0.3691, 0.623], ["Be", 0.5536, 0.5468, 0.9236], ["Be", 0.3202, 0.1445, 0.8646], ["O", 0.1663, 0.778, 0.8473], ["O", 0.1551, 0.1463, 0.5451], ["O", 0.2952, 0.4738, 0.6761], ["Be", 0.0398, 0.938, 0.8772], ["Be", 0.1585, 0.2131, 0.7971], ["N", 0.1602, 0.7719, 0.6215], ["Be", 0.3814, 0.8074, 0.937], ["Be", 0.9203, 0.5847, 0.711], ["O", 0.9739, 0.3558, 0.678], ["Be", 0.2651, 0.8848, 0.7983], ["O", 0.6413, 0.3492, 0.8285], ["N", 0.6694, 0.5142, 0.679], ["O", 0.4832, 0.2627, 0.5953], ["Be", 0.348, 0.2044, 0.7719], ["O", 0.8265, 0.9441, 0.7898], ["O", 0.4736, 0.5807, 0.66], ["Be", 0.5704, 0.7443, 0.9243], ["Be", 0.0624, 0.5668, 0.8819], ["Be", 0.4327, 0.8293, 0.5814], ["O", 0.2923, 0.2881, 0.5639], ["Be", 0.42, 0.6977, 0.6471], ["Be", 0.7026, 0.0857, 0.8631], ["N", 0.9118, 0.8492, 0.7268], ["N", 0.3243, 0.6234, 0.8411], ["N", 0.6914, 0.8126, 0.8252], ["N", 0.9534, 0.3697, 0.9407], ["Be", 0.2782, 0.6946, 0.799], ["N", 0.9035, 0.1562, 0.9045], ["Be", 0.6271, 0.9575, 0.7193], ["O", 0.1309, 0.6391, 0.9861], ["Be", 0.9802, 0.0484, 0.6336], ["O", 0.6914, 0.8504, 0.7366], ["N", 0.6987, 0.9741, 0.6144], ["O", 0.726, 0.1884, 0.8428], ["Be", 0.0821, 0.5958, 0.6606], ["Be", 0.6148, 0.1476, 0.93], ["Be", 0.9925, 0.5687, 0.7898], ["Be", 0.251, 0.8426, 0.6027], ["Be", 0.884, 0.8985, 0.9431], ["O", 0.6304, 0.1339, 0.5532], ["N", 0.3152, 0.7956, 0.8986], ["O", 0.8611, 0.657, 0.5965], ["O", 0.4739, 0.3531, 0.8669], ["O", 0.835, 0.0874, 0.5833], ["O", 0.1982, 0.9661, 0.7699], ["O", 0.3228, 0.8143, 0.5645], ["N", 0.8624, 0.8705, 0.5664], ["O", 0.7856, 0.3509, 0.8908], ["Be", 0.9589, 0.2375, 0.6815], ["Be", 0.5725, 0.1933, 0.5922], ["O", 0.1736, 0.6126, 0.8963], ["O", 0.4422, 0.5337, 0.908], ["Be", 0.3977, 0.427, 0.8941], ["Be", 0.2692, 0.3609, 0.8323], ["N", 0.8129, 0.3373, 0.7797], ["Be", 0.9868, 0.1183, 0.785], ["N", 0.526, 0.1682, 0.8207], ["O", 0.0691, 0.4508, 0.8775], ["Be", 0.0898, 0.445, 0.613], ["Be", 0.0599, 0.3785, 0.9168], ["Be", 0.9001, 0.7714, 0.5996], ["O", 0.9831, 0.1767, 0.6307], ["O", 0.8253, 0.4571, 0.6328], ["O", 0.9175, 0.7857, 0.9546], ["Be", 0.0678, 0.8562, 0.6205], ["Be", 0.4316, 0.4856, 0.689], ["Be", 0.7336, 0.7699, 0.8695], ["O", 0.5252, 0.1886, 0.6947], ["N", 0.6478, 0.5833, 0.5921], ["Be", 0.2227, 0.2038, 0.579], ["Be", 0.6257, 0.2332, 0.6757], ["O", 0.3249, 0.6334, 0.6229], ["N", 0.7823, 0.9687, 0.9465], ["O", 0.3929, 0.0913, 0.645], ["O", 0.6181, 0.2523, 0.909], ["O", 0.5845, 0.0233, 0.7594], ["O", 0.1452, 0.3296, 0.8093], ["Be", 0.9298, 0.1851, 0.8542], ["Be", 0.4723, 0.8797, 0.6794], ["N", 0.9829, 0.4631, 0.5866], ["O", 0.3975, 0.2922, 0.7461], ["Be", 0.5897, 0.6022, 0.67], ["Be", 0.0487, 0.3811, 0.838], ["Be", 0.9884, 0.0867, 0.9271], ["Be", 0.4989, 0.0857, 0.7821], ["O", 0.3843, 0.0844, 0.7686], ["Be", 0.1064, 0.2201, 0.6425], ["O", 0.14, 0.6464, 0.5462], ["O", 0.0113, 0.6292, 0.8366], ["Be", 0.7171, 0.2882, 0.6126], ["Be", 0.9191, 0.6424, 0.8668], ["N", 0.9854, 0.6418, 0.748], ["N", 0.4183, 0.7799, 0.6913], ["Be", 0.5263, 0.4934, 0.7706], ["O", 0.8011, 0.6784, 0.716], ["Be", 0.4491, 0.2589, 0.8353], ["O", 0.0236, 0.9378, 0.8277], ["Be", 0.3817, 0.9974, 0.6151], ["O", 0.4843, 0.8066, 0.9535], ["Be", 0.2068, 0.5088, 0.7095], ["O", 0.6115, 0.7108, 0.687], ["Be", 0.904, 0.3569, 0.8134], ["Be", 0.7556, 0.5699, 0.7096], ["Be", 0.6303, 0.2249, 0.8108], ["Be", 0.78, 0.9603, 0.6659], ["O", 0.4467, 0.323, 0.948], ["Be", 0.1803, 0.5912, 0.9457], ["Be", 0.4473, 0.8112, 0.7935], ["Be", 0.6586, 0.0615, 0.6578], ["O", 0.4337, 0.4963, 0.739], ["Be", 0.6958, 0.2883, 0.8715], ["O", 0.1454, 0.5522, 0.6211], ["Be", 0.5374, 0.6497, 0.8078], ["O", 0.089, 0.1254, 0.8107], ["Be", 0.9064, 0.4842, 0.935], ["O", 0.5026, 0.3824, 0.6776], ["Be", 0.3766, 0.5289, 0.8131], ["O", 0.2804, 0.946, 0.8397], ["O", 0.1534, 0.3178, 0.9336], ["O", 0.5129, 0.706, 0.8755], ["Be", 0.1066, 0.7014, 0.8212], ["O", 0.9994, 0.0204, 0.7567], ["N", 0.7242, 0.0398, 0.7017], ["O", 0.8329, 0.7118, 0.8813], ["O", 0.7678, 0.9874, 0.8667], ["Be", 0.8996, 0.8525, 0.6728], ["O", 0.2131, 0.829, 0.7062], ["Be", 0.777, 0.266, 0.7328], ["O", 0.866, 0.1986, 0.7084], ["O", 0.3327, 0.2758, 0.6668], ["Be", 0.5181, 0.7328, 0.7192], ["Be", 0.684, 0.4904, 0.6255], ["Be", 0.7237, 0.8502, 0.6157], ["Be", 0.3924, 0.963, 0.8515], ["Be", 0.5661, 0.436, 0.8511], ["Be", 0.915, 0.4538, 0.6733], ["Be", 0.2261, 0.8727, 0.8742], ["O", 0.6201, 0.4352, 0.7552], ["Be", 0.7948, 0.2103, 0.7997], ["Be", 0.6963, 0.3852, 0.7868], ["N", 0.9056, 0.0007, 0.6706], ["Be", 0.642, 0.7959, 0.7787], ["Be", 0.3225, 0.7944, 0.7253], ["Be", 0.9535, 0.9611, 0.7173], ["O", 0.2294, 0.1426, 0.8956], ["Be", 0.1084, 0.6541, 0.7407], ["O", 0.2767, 0.9485, 0.6223], ["O", 0.9693, 0.568, 0.6631], ["O", 0.6239, 0.4754, 0.8961], ["Be", 0.248, 0.5753, 0.651], ["Be", 0.7456, 0.6557, 0.5896], ["N", 0.5452, 0.9733, 0.6734], ["O", 0.4881, 0.7393, 0.6045], ["N", 0.5366, 0.7336, 0.7719], ["Be", 0.7091, 0.0972, 0.5927], ["Be", 0.4391, 0.2809, 0.6974], ["Be", 0.2589, 0.5395, 0.8711], ["Be", 0.1623, 0.6627, 0.5947], ["N", 0.0955, 0.1172, 0.9532], ["O", 0.3174, 0.4339, 0.7971], ["Be", 0.1673, 0.0518, 0.9114], ["Be", 0.1879, 0.9353, 0.7204], ["Be", 0.7323, 0.4446, 0.9093], ["Be", 0.0889, 0.3481, 0.6902], ["Be", 0.8107, 0.974, 0.5862], ["O", 0.8944, 0.1502, 0.8082]]}, "structure_after_r2scan": {"lattice_angstrom": [[13.113, 0.0, 0.0], [0.0, 13.113, 0.0], [0.0, 0.0, 30.971]], "sites_fractional": [["In", 0.9999, 0.9458, 0.5402], ["In", 0.2395, 0.2402, 0.5038], ["In", 0.0332, 0.5247, 0.5305], ["In", 0.2616, 0.7199, 0.5163], ["In", 0.5252, 0.0112, 0.531], ["In", 0.7671, 0.2283, 0.5254], ["In", 0.5714, 0.4696, 0.5553], ["In", 0.7735, 0.79, 0.521], ["Sb", 0.1195, 0.3889, 0.4681], ["Sb", 0.3905, 0.1148, 0.4722], ["Sb", 0.1321, 0.8644, 0.4761], ["Sb", 0.4071, 0.5959, 0.4795], ["Sb", 0.6405, 0.3683, 0.4801], ["Sb", 0.8988, 0.1019, 0.4789], ["Sb", 0.6239, 0.8815, 0.4713], ["Sb", 0.8796, 0.6272, 0.4794], ["In", 0.9955, 0.2457, 0.4231], ["In", 0.2489, 0.9973, 0.4232], ["In", 0.9996, 0.7494, 0.4231], ["In", 0.2623, 0.5102, 0.4224], ["In", 0.506, 0.2556, 0.4236], ["In", 0.7576, 0.0069, 0.4226], ["In", 0.4925, 0.7421, 0.424], ["In", 0.7536, 0.5029, 0.425], ["Sb", 0.125, 0.125, 0.3705], ["Sb", 0.375, 0.375, 0.3705], ["Sb", 0.125, 0.625, 0.3705], ["Sb", 0.375, 0.875, 0.3705], ["Sb", 0.625, 0.125, 0.3705], ["Sb", 0.875, 0.375, 0.3705], ["Sb", 0.625, 0.625, 0.3705], ["Sb", 0.875, 0.875, 0.3705], ["In", 0.0, 0.0, 0.3175], ["In", 0.25, 0.25, 0.3175], ["In", 0.0, 0.5, 0.3175], ["In", 0.25, 0.75, 0.3175], ["In", 0.5, 0.0, 0.3175], ["In", 0.75, 0.25, 0.3175], ["In", 0.5, 0.5, 0.3175], ["In", 0.75, 0.75, 0.3175], ["Sb", 0.125, 0.375, 0.2646], ["Sb", 0.375, 0.125, 0.2646], ["Sb", 0.125, 0.875, 0.2646], ["Sb", 0.375, 0.625, 0.2646], ["Sb", 0.625, 0.375, 0.2646], ["Sb", 0.875, 0.125, 0.2646], ["Sb", 0.625, 0.875, 0.2646], ["Sb", 0.875, 0.625, 0.2646], ["In", 0.0, 0.25, 0.2117], ["In", 0.25, 0.0, 0.2117], ["In", 0.0, 0.75, 0.2117], ["In", 0.25, 0.5, 0.2117], ["In", 0.5, 0.25, 0.2117], ["In", 0.75, 0.0, 0.2117], ["In", 0.5, 0.75, 0.2117], ["In", 0.75, 0.5, 0.2117], ["Sb", 0.125, 0.125, 0.1588], ["Sb", 0.375, 0.375, 0.1588], ["Sb", 0.125, 0.625, 0.1588], ["Sb", 0.375, 0.875, 0.1588], ["Sb", 0.625, 0.125, 0.1588], ["Sb", 0.875, 0.375, 0.1588], ["Sb", 0.625, 0.625, 0.1588], ["Sb", 0.875, 0.875, 0.1588], ["In", 0.9884, 0.0103, 0.1056], ["In", 0.248, 0.2518, 0.1062], ["In", 0.9939, 0.4986, 0.1067], ["In", 0.2479, 0.7564, 0.1077], ["In", 0.4918, 0.0025, 0.104], ["In", 0.7476, 0.2575, 0.1039], ["In", 0.5027, 0.4954, 0.1068], ["In", 0.7478, 0.7555, 0.1069], ["Sb", 0.0973, 0.3509, 0.0563], ["Sb", 0.3633, 0.13, 0.047], ["Sb", 0.1158, 0.879, 0.0545], ["Sb", 0.3682, 0.6214, 0.0592], ["Sb", 0.6273, 0.3853, 0.0485], ["Sb", 0.866, 0.1312, 0.0481], ["Sb", 0.6166, 0.8706, 0.0544], ["Sb", 0.866, 0.6236, 0.0538], ["In", 0.983, 0.2452, 0.9847], ["In", 0.1853, 0.0438, 0.006], ["In", 0.0159, 0.7286, 0.0065], ["In", 0.2096, 0.5091, 0.0236], ["In", 0.5063, 0.2497, 0.9978], ["In", 0.7154, 0.0172, 0.0018], ["In", 0.5189, 0.7085, 0.0081], ["In", 0.7129, 0.5505, 0.9954], ["Be", 0.8917, 0.2905, 0.9036], ["Be", 0.8912, 0.4115, 0.7585], ["Be", 0.8428, 0.0788, 0.6978], ["O", 0.9592, 0.585, 0.9139], ["Be", 0.3784, 0.3882, 0.7601], ["Be", 0.444, 0.5965, 0.8714], ["O", 0.9733, 0.7981, 0.6387], ["O", 0.6148, 0.0496, 0.8958], ["Be", 0.9192, 0.5438, 0.6166], ["Be", 0.4019, 0.3216, 0.5814], ["Be", 0.5204, 0.0829, 0.8644], ["Be", 0.8058, 0.877, 0.7501], ["O", 0.145, 0.9312, 0.8978], ["N", 0.177, 0.6146, 0.6956], ["Be", 0.4259, 0.7795, 0.8707], ["O", 0.2256, 0.1551, 0.7599], ["Be", 0.1645, 0.1296, 0.7169], ["Be", 0.1015, 0.9878, 0.7985], ["O", 0.1526, 0.3425, 0.6415], ["Be", 0.5759, 0.9425, 0.6221], ["O", 0.1457, 0.408, 0.7275], ["Be", 0.5458, 0.3295, 0.9119], ["Be", 0.9465, 0.9184, 0.787], ["O", 0.2293, 0.4801, 0.9593], ["N", 0.8294, 0.2759, 0.5862], ["N", 0.6669, 0.1646, 0.6329], ["N", 0.5132, 0.5216, 0.8214], ["O", 0.7085, 0.3078, 0.6967], ["Be", 0.3201, 0.1654, 0.6457], ["Be", 0.6779, 0.0787, 0.7466], ["N", 0.4442, 0.4354, 0.594], ["Be", 0.1905, 0.7369, 0.6731], ["O", 0.6032, 0.1242, 0.9791], ["O", 0.4114, 0.0563, 0.8767], ["Be", 0.2527, 0.6952, 0.8757], ["N", 0.2853, 0.4058, 0.8822], ["O", 0.7823, 0.8238, 0.6629], ["Be", 0.7647, 0.9077, 0.827], ["O", 0.0938, 0.2104, 0.697], ["Be", 0.2319, 0.3905, 0.9268], ["Be", 0.8936, 0.1761, 0.6001], ["Be", 0.8927, 0.6883, 0.926], ["O", 0.1744, 0.6408, 0.7847], ["O", 0.7945, 0.5006, 0.9425], ["O", 0.697, 0.7542, 0.5864], ["Be", 0.7656, 0.416, 0.6859], ["Be", 0.1672, 0.1929, 0.9279], ["N", 0.4827, 0.9374, 0.5885], ["Be", 0.4869, 0.0754, 0.6789], ["Be", 0.1396, 0.0694, 0.5873], ["Be", 0.6152, 0.4034, 0.7058], ["Be", 0.2773, 0.0456, 0.7695], ["N", 0.9923, 0.4297, 0.7931], ["O", 0.6553, 0.8174, 0.9036], ["O", 0.1815, 0.0213, 0.6954], ["N", 0.598, 0.6249, 0.9598], ["N", 0.8525, 0.4724, 0.7175], ["N", 0.336, 0.7807, 0.7789], ["O", 0.6475, 0.3694, 0.6122], ["Be", 0.8877, 0.3814, 0.5966], ["Be", 0.1033, 0.3877, 0.7734], ["Be", 0.5911, 0.8255, 0.854], ["N", 0.2062, 0.1354, 0.6257], ["Be", 0.4156, 0.5374, 0.619], ["O", 0.7082, 0.1799, 0.7661], ["Be", 0.9125, 0.72, 0.7381], ["Be", 0.2687, 0.3542, 0.6593], ["O", 0.9623, 0.2919, 0.8546], ["Be", 0.5994, 0.6839, 0.5963], ["Be", 0.6992, 0.9326, 0.9103], ["O", 0.9571, 0.9561, 0.9118], ["Be", 0.7233, 0.7501, 0.7005], ["Be", 0.2164, 0.0185, 0.6473], ["O", 0.3326, 0.2211, 0.8298], ["N", 0.4792, 0.8659, 0.8404], ["Be", 0.8488, 0.026, 0.9067], ["N", 0.0678, 0.9738, 0.6027], ["Be", 0.5245, 0.3575, 0.6251], ["Be", 0.5498, 0.5307, 0.9282], ["Be", 0.3236, 0.1313, 0.8665], ["O", 0.1755, 0.7651, 0.8468], ["O", 0.1598, 0.1393, 0.5473], ["O", 0.3013, 0.4626, 0.677], ["Be", 0.0395, 0.9223, 0.8756], ["Be", 0.1614, 0.1966, 0.8006], ["N", 0.1653, 0.7613, 0.6218], ["Be", 0.3851, 0.8013, 0.9383], ["Be", 0.9271, 0.5736, 0.7126], ["O", 0.9788, 0.3444, 0.6778], ["Be", 0.2684, 0.8694, 0.7999], ["O", 0.645, 0.3377, 0.8293], ["N", 0.6765, 0.5018, 0.681], ["O", 0.4899, 0.2512, 0.5968], ["Be", 0.3515, 0.1907, 0.7738], ["O", 0.8302, 0.9385, 0.79], ["O", 0.4808, 0.5687, 0.6621], ["Be", 0.571, 0.735, 0.9244], ["Be", 0.067, 0.5565, 0.8828], ["Be", 0.4398, 0.8178, 0.5824], ["O", 0.2979, 0.2795, 0.5662], ["Be", 0.4271, 0.6859, 0.6488], ["Be", 0.7045, 0.0756, 0.864], ["N", 0.9195, 0.8412, 0.7312], ["N", 0.329, 0.6101, 0.844], ["N", 0.6966, 0.8052, 0.8261], ["N", 0.9535, 0.3625, 0.9415], ["Be", 0.2828, 0.681, 0.8013], ["N", 0.908, 0.1461, 0.9071], ["Be", 0.6322, 0.9452, 0.7206], ["O", 0.1316, 0.6319, 0.9874], ["Be", 0.9865, 0.0367, 0.6351], ["O", 0.6959, 0.8381, 0.7376], ["N", 0.7048, 0.9617, 0.6159], ["O", 0.731, 0.1776, 0.8443], ["Be", 0.0882, 0.5839, 0.6619], ["Be", 0.6154, 0.139, 0.9304], ["Be", 0.9996, 0.5565, 0.791], ["Be", 0.2568, 0.8325, 0.6036], ["Be", 0.8856, 0.8884, 0.9436], ["O", 0.6368, 0.1231, 0.5551], ["N", 0.3183, 0.787, 0.9001], ["O", 0.8701, 0.6474, 0.5972], ["O", 0.4772, 0.3413, 0.8668], ["O", 0.8396, 0.076, 0.5845], ["O", 0.2021, 0.9502, 0.7709], ["O", 0.3295, 0.8038, 0.5655], ["N", 0.8708, 0.8603, 0.5668], ["O", 0.7896, 0.3441, 0.89], ["Be", 0.9642, 0.2264, 0.6828], ["Be", 0.5791, 0.1822, 0.5944], ["O", 0.1772, 0.6023, 0.8979], ["O", 0.4417, 0.5223, 0.9104], ["Be", 0.4015, 0.4068, 0.9011], ["Be", 0.2766, 0.3468, 0.8357], ["N", 0.8179, 0.3258, 0.7814], ["Be", 0.9913, 0.1008, 0.7892], ["N", 0.5308, 0.1543, 0.8218], ["O", 0.0733, 0.4406, 0.8788], ["Be", 0.0965, 0.4343, 0.614], ["Be", 0.0605, 0.3687, 0.9178], ["Be", 0.9075, 0.7623, 0.601], ["O", 0.9891, 0.1642, 0.6321], ["O", 0.8306, 0.4485, 0.6334], ["O", 0.9188, 0.7765, 0.9554], ["Be", 0.0736, 0.8468, 0.6216], ["Be", 0.437, 0.4732, 0.6908], ["Be", 0.7373, 0.7623, 0.8705], ["O", 0.5301, 0.1766, 0.6968], ["N", 0.6573, 0.5721, 0.594], ["Be", 0.2277, 0.1955, 0.5815], ["Be", 0.631, 0.2209, 0.6781], ["O", 0.3325, 0.6222, 0.6246], ["N", 0.7851, 0.9602, 0.9473], ["O", 0.3974, 0.079, 0.6474], ["O", 0.6255, 0.2433, 0.9105], ["O", 0.5904, 0.0096, 0.7607], ["O", 0.1475, 0.3139, 0.811], ["Be", 0.9359, 0.1746, 0.8566], ["Be", 0.4787, 0.8684, 0.6812], ["N", 0.9888, 0.4523, 0.5876], ["O", 0.3997, 0.2791, 0.7477], ["Be", 0.5966, 0.5893, 0.672], ["Be", 0.0539, 0.3695, 0.8395], ["Be", 0.9919, 0.0716, 0.9279], ["Be", 0.5033, 0.072, 0.7829], ["O", 0.3886, 0.0708, 0.769], ["Be", 0.1125, 0.2083, 0.6446], ["O", 0.1449, 0.6358, 0.547], ["O", 0.0167, 0.619, 0.8379], ["Be", 0.7234, 0.2768, 0.6154], ["Be", 0.9236, 0.6337, 0.8676], ["N", 0.9924, 0.6304, 0.7493], ["N", 0.4248, 0.768, 0.6926], ["Be", 0.5306, 0.4794, 0.7717], ["O", 0.8084, 0.6679, 0.7176], ["Be", 0.4539, 0.2449, 0.8378], ["O", 0.0253, 0.9148, 0.8258], ["Be", 0.3872, 0.9868, 0.6166], ["O", 0.4877, 0.801, 0.9552], ["Be", 0.2128, 0.4969, 0.7107], ["O", 0.6185, 0.6987, 0.6881], ["Be", 0.9088, 0.3453, 0.8154], ["Be", 0.7626, 0.5591, 0.7113], ["Be", 0.6352, 0.2108, 0.812], ["Be", 0.7857, 0.9494, 0.667], ["O", 0.4566, 0.3326, 0.9458], ["Be", 0.1799, 0.582, 0.9471], ["Be", 0.4522, 0.7981, 0.7954], ["Be", 0.663, 0.0494, 0.66], ["O", 0.4376, 0.4817, 0.7408], ["Be", 0.7012, 0.2774, 0.872], ["O", 0.1512, 0.542, 0.6219], ["Be", 0.5397, 0.6341, 0.8068], ["O", 0.0939, 0.1066, 0.815], ["Be", 0.9073, 0.4768, 0.9358], ["O", 0.509, 0.37, 0.6791], ["Be", 0.3812, 0.514, 0.8171], ["O", 0.2845, 0.9354, 0.8402], ["O", 0.1516, 0.304, 0.935], ["O", 0.5136, 0.6953, 0.8796], ["Be", 0.1123, 0.6895, 0.8217], ["O", 0.0067, 0.0111, 0.7573], ["N", 0.7309, 0.0268, 0.7034], ["O", 0.8369, 0.7035, 0.8819], ["O", 0.771, 0.9787, 0.8677], ["Be", 0.9063, 0.8438, 0.675], ["O", 0.2206, 0.817, 0.7067], ["Be", 0.7826, 0.2529, 0.7344], ["O", 0.8716, 0.1872, 0.7095], ["O", 0.3395, 0.2656, 0.6676], ["Be", 0.5248, 0.7214, 0.7203], ["Be", 0.6967, 0.4783, 0.6276], ["Be", 0.7278, 0.8383, 0.6188], ["Be", 0.3956, 0.9508, 0.8533], ["Be", 0.5623, 0.4191, 0.8491], ["Be", 0.92, 0.4429, 0.6742], ["Be", 0.2295, 0.8612, 0.8743], ["O", 0.625, 0.4228, 0.7564], ["Be", 0.8009, 0.1989, 0.8016], ["Be", 0.7008, 0.3724, 0.7878], ["N", 0.9115, 0.9882, 0.6719], ["Be", 0.6475, 0.7848, 0.78], ["Be", 0.3289, 0.7813, 0.7269], ["Be", 0.9616, 0.9533, 0.7183], ["O", 0.2322, 0.1293, 0.8971], ["Be", 0.1159, 0.6407, 0.7419], ["O", 0.2823, 0.938, 0.6231], ["O", 0.9755, 0.5565, 0.6643], ["O", 0.6161, 0.4437, 0.9053], ["Be", 0.2544, 0.5647, 0.6521], ["Be", 0.7545, 0.645, 0.5912], ["N", 0.5516, 0.9623, 0.6746], ["O", 0.4957, 0.7284, 0.6056], ["N", 0.5426, 0.7214, 0.7729], ["Be", 0.715, 0.0856, 0.595], ["Be", 0.444, 0.2688, 0.6993], ["Be", 0.2655, 0.5257, 0.8748], ["Be", 0.1654, 0.652, 0.5956], ["N", 0.0982, 0.1028, 0.9539], ["O", 0.3221, 0.4201, 0.8], ["Be", 0.1695, 0.0373, 0.9114], ["Be", 0.1938, 0.9223, 0.7215], ["Be", 0.7325, 0.4296, 0.9124], ["Be", 0.0937, 0.3374, 0.6913], ["Be", 0.8157, 0.9623, 0.5869], ["O", 0.9006, 0.1408, 0.8108]]}, "definitions": "The barrier for holes is the channel's valence edge less the insulator's, and that for electrons is the insulator's conduction edge less the channel's. By our own rule, the glass's valence edge passes over one filled level for every 20 anions, which in oxides usually puts it 0.2 to 0.7 eV under the highest, and with nitrogen can put it further. Its conduction edge passes over up to as many empty levels that are spread over fewer than ten atoms.", "notes_on_the_results": {"caveats": ["The channel has next to no gap in this calculation, and any that the real one has would lower the barrier for electrons."]}, "run_times": ["r²SCAN and HSE06 on the channel's crystal in our DFT code (8 atoms): 59 s on 16 vCPUs (AMD EPYC).", "melt, quench and vibrations of the glass with PET-MAD, 6 runs (161 atoms): 1,662 to 3,516 s each on 4 vCPUs (AMD EPYC, Intel Xeon).", "r²SCAN relaxation of the glass in our DFT code, 6 runs (161 atoms): 75 to 212 s each on 16 vCPUs (AMD EPYC).", "levels of the glass in our DFT code, once with HSE06 and twice with dielectric-dependent PBE0, 6 runs (161 atoms): 147 to 275 s each on 16 vCPUs (AMD EPYC).", "melt and quench of the insulator on the channel with PET-MAD, 10 runs (334 atoms): 760 to 2,169 s each on 16 vCPUs (AMD EPYC, Intel Xeon).", "r²SCAN relaxation of the stack in our DFT code, 10 runs (334 atoms): 250 to 619 s each on 16 vCPUs (AMD EPYC, Intel Xeon)."]}